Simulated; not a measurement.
{"step": "Si3H8* + Cl* → SiH3SiH2SiH2* + HCl*", "face": "tetragonal MoSi₂(112)", "about": "Part of a network of reactions for the thermal atomic layer deposition of MoSi2 on itself. The slab was cut from the crystal at rev-vdW-DF2's lattice (a = 3.215, c = 7.867 Å), and is 8.3 Å thick, with its lowest 57% of atoms held and Si outermost. In rev-vdW-DF2 it had the lowest surface energy of 19 endings of 9 low-index faces that aren't polar, each in its smallest cell, at chemical potentials midway between those of the film's equilibria with its two neighbouring solids. In rev-vdW-DF2's tests of this slab with Cl, CO and an adatom, a finer k-mesh than the energies' moved an energy of adsorption by up to 0.02 eV (1.8%), a wider cell (where the site was the same) by 0.03 eV (2.3%), and more held layers by 0.09 eV (7.4%), where the percentages are of those energies' mean size. Its outer atoms shift off their symmetric places, in patterns that lie within 0.02 eV a cell of one another. The film is taken to be this form of the crystal, though it may grow in another, or be amorphous.", "method": "Plane-wave PAW DFT in our DFT code. rev-vdW-DF2 made the structures and vibrations, from starts that learned potentials proposed, and r²SCAN+rVV10, optB88-vdW and RPBE are single points on those structures. optB88-vdW is close kin to rev-vdW-DF2, so their agreement shows little, and RPBE has no dispersion, so it binds large fragments too weakly. A star marks what is adsorbed. Each fragment is alone in its cell on a clean face, where a film that grows is crowded and rough. Energies are electronic, with no zero-point energy unless they say so. The slab is Mo24Si60, with its lowest 48 atoms held, in a cell of 1.24 nm² by 25 Å, with a dipole correction. Its k-mesh is 2×2 shifted for structures and 3×3 for energies, which are extrapolated from a Gaussian smearing of 0.2 eV. Each energy had a search for lower electronic states. rev-vdW-DF2's also tested for a magnet, and the other methods have spin only where it found one. Wavenumbers are with the slab held still, so by the reduced mass the stretch of a bond to one of its atoms is too low, by up to about half where that atom is much the lighter. Reactants and products are each at their lowest found, and apart, from runs that aren't among those timed here. For a metal complex that any cycle doses, a whole silane, H2, O2, O3 and N2O, that is only among the forms in which it lands from the gas. Atoms count as bonded within 1.22 times the sum of their covalent radii plus 0.1 Å, and hollows of different stacking aren't told apart.", "search": "The learned potential PET-MAD began 18 scans and 40 guesses with the bonds half made, and refined the lowest, which it also tried at 24 other places. Another learned potential climbed from 32 copies of the lowest tops. DFT tried 4 of the lowest paths, and a lower one may exist. Moves between sites and conformers are taken to be faster than the step. One calculator jumped between all these structures, which is the likely cause of any warning on its trajectory's energy.", "known_errors": ["Against 15 barriers of small molecules on Ru, Rh, Ir and NiAl, derived from measurements (three are those of functionals that match molecular beams, one of them RPBE), the mean absolute error was 0.41 eV (46% of the mean size) in rev-vdW-DF2, 0.50 (55%) in r²SCAN+rVV10, 0.35 (39%) in optB88-vdW and 0.16 (18%) in RPBE. On average rev-vdW-DF2 put the 7 from the gas 0.56 eV (77%) too low, the 5 splittings on the surface 0.29 eV (31%) too low and the 3 recombinations 0.28 eV (22%) too high. In rev-vdW-DF2, 29 differences between them of over 0.2 eV (0.87 on average) were 58% off, and 86% had the right sign. So rev-vdW-DF2 missed our pass mark (0.2 eV and 25%, with differences under 50% off and 85% right in sign). RPBE met it. Trends between faces are barely tested. No measured case had a halogen, a precursor or a large ligand, or was on Mo or a silicide.", "A random 162 steps were searched again on PET-MAD alone, about three times as hard and from another seed. In rev-vdW-DF2 its top was over 0.1 eV lower (about 14% of a typical barrier) in 24, and that much higher in 11. Only 10 of the lower ones were converged saddles that lead to the products, and those were at most 0.5 eV lower.", "As a test of the program alone, VASP made r²SCAN+rVV10 single points on the same structures for 1099 steps of smaller fragments without spin. Its barriers differed from our DFT code's by a mean 0.004 eV (0.6% of their mean size), and by at most 0.03."], "outcome": "The top is a saddle that was converged on DFT's forces, with a negative curvature along its mode. DFT relaxations from its two sides gave the structures before and after it. Those could stop at 0.05 eV/Å, so either may be a shelf and no true minimum.", "top_above_the_reactants_eV": {"rev-vdW-DF2": 1.4, "r²SCAN+rVV10": 1.47, "optB88-vdW": 1.51, "RPBE": 1.67, "range": "0.27 eV, 18% of their mean size (0.11 eV without RPBE)"}, "reaction_energy_eV": {"rev-vdW-DF2": 0.59, "r²SCAN+rVV10": 0.61, "optB88-vdW": 0.65, "RPBE": 0.6, "range": "0.06 eV, 10% of their mean size (0.06 eV without RPBE)", "signs": "agree"}, "rates": {"about": "By transition-state theory, at kT/h over the highest in free energy of the top and the two sides, with no tunnelling, diffusion or count of equivalent paths. Where two fragments meet, a constant is per site, and is to be multiplied by both coverages. The adsorbate's atoms vibrate harmonically on a rigid slab, with imaginary modes and those under 50 cm⁻¹ raised to that, which understates the entropy of what is loosely bound.", "°C": [200, 300, 400], "forward": {"rev-vdW-DF2_zero_point_change_to_the_top_eV": -0.11, "rev-vdW-DF2_prefactor_over_the_top_at_300_°C_per_s": "1.1e+12", "log10_rate_constant_per_s": {"rev-vdW-DF2": [-1.8, 0.7, 2.4], "r²SCAN+rVV10": [-2.5, 0.1, 1.9], "optB88-vdW": [-2.9, -0.3, 1.6], "RPBE": [-4.6, -1.6, 0.4], "range": [2.8, 2.3, 2.0], "range_without_RPBE": [1.1, 1.0, 0.8]}}, "backward": {"rev-vdW-DF2_zero_point_change_to_the_top_eV": -0.09, "rev-vdW-DF2_prefactor_over_the_top_at_300_°C_per_s": "6.8e+11", "log10_rate_constant_per_s": {"rev-vdW-DF2": [4.1, 5.4, 6.4], "r²SCAN+rVV10": [3.5, 5.0, 6.0], "optB88-vdW": [3.6, 5.0, 6.0], "RPBE": [1.4, 3.2, 4.5], "range": [2.7, 2.2, 1.9], "range_without_RPBE": [0.6, 0.4, 0.4]}}}, "in_rev-vdW-DF2": {"apart": {"Si3H8*": "no bond to the slab", "Cl*": "Cl to 1 Si", "HCl*": "no bond to the slab", "SiH3SiH2SiH2*": "Si to 1 Si"}, "along_the_path": {"before": {"eV_against_the_top_on_the_structures_mesh": -0.8, "parting_Si8–H9_Å": 1.5, "forming_H9–Cl12_Å": 3.37, "bonded": "Cl to 1 Si"}, "top": {"eV_against_the_top_on_the_structures_mesh": 0.0, "parting_Si8–H9_Å": 1.8, "forming_H9–Cl12_Å": 1.7, "bonded": "Si to 1 Si; Cl to 1 Si"}, "after": {"eV_against_the_top_on_the_structures_mesh": -0.82, "parting_Si8–H9_Å": 3.83, "forming_H9–Cl12_Å": 1.32, "bonded": "Si to 1 Si"}}, "at_the_top": {"bonds_to_the_slab_Å": {"Si8–Si(s)": [2.52], "Cl12–Si(s)": [2.59]}, "own_bonds_Å": {"Si1–H2": 1.51, "Si1–H3": 1.5, "Si1–H4": 1.5, "Si1–Si5": 2.35, "Si5–H6": 1.5, "Si5–H7": 1.5, "Si5–Si8": 2.35, "Si8–H9": 1.8, "Si8–H10": 1.5, "Si8–H11": 1.5}, "bader_charge_e": -0.4, "bader_charges_e": {"Si1": 1.87, "Si5": 1.39, "Si8": 1.36, "Cl12": -0.51}, "work_function_eV": {"clean": 4.58, "with_it": 4.53}, "largest_move_of_a_slab_atom_Å": 0.14, "wavenumbers_cm-1": "821i 34 46 57 69 78 92 106 122 132 200 232 345 379 419 442 458 485 532 591 646 690 743 837 873 885 892 900 1021 1989 2077 2111 2118 2135 2140 2152", "structure_Å": "Si1 0.00 0.00 3.32; H2 0.98 -0.53 2.29; H3 0.62 -0.21 4.67; H4 -0.14 1.47 3.06; Si5 -2.03 -1.16 3.12; H6 -2.76 -1.11 4.42; H7 -2.89 -0.52 2.07; Si8 -1.66 -3.40 2.51; H9 -3.28 -3.60 1.75; H10 -2.09 -4.38 3.56; H11 -0.22 -3.70 2.20; Cl12 -4.90 -3.31 2.20; Si(s) -2.19 -3.64 0.06; Si(s) -4.79 -2.85 -0.35"}}, "notes": ["Si3H8* is taken as it lands from the gas, with no full bond from its Si to the slab. A form with one may be much lower, and may be the one in which it lands on another face."], "run_times": ["a search for a fragment's poses with the learned potential PET-MAD (95 atoms): 628 s on 16 vCPUs (AMD EPYC).", "a search for a step's saddles with the learned potential PET-MAD (96 atoms): 2,244 s on 16 vCPUs (AMD EPYC).", "rev-vdW-DF2 search for a saddle and its ends in our DFT code, with the learned potential PET-MAD choosing the steps, 2 runs (96 atoms): 533 to 871 s each on 16 vCPUs (AMD EPYC).", "rev-vdW-DF2 relaxation of a slab in our DFT code (84 atoms): 23 s on 16 vCPUs (AMD EPYC).", "rev-vdW-DF2 single point on a slab in our DFT code, with a search for lower electronic states, 3 runs (84 to 96 atoms): 16 to 294 s each on 16 vCPUs (AMD EPYC).", "r²SCAN+rVV10 single point on a slab in our DFT code, with a search for lower electronic states, 2 runs (84 to 96 atoms): 92 to 180 s each on 16 vCPUs (AMD EPYC).", "optB88-vdW single point on a slab in our DFT code, with a search for lower electronic states, 2 runs (84 to 96 atoms): 29 to 61 s each on 16 vCPUs (AMD EPYC).", "RPBE single point on a slab in our DFT code, with a search for lower electronic states, 2 runs (84 to 96 atoms): 37 to 41 s each on 16 vCPUs (AMD EPYC).", "searches for saddles and their ends with a learned potential, and not DFT (96 atoms): 22 s on one shared H100.", "rev-vdW-DF2 force constants of an adsorbate by finite differences in our DFT code, 2 runs (96 atoms): 509 to 539 s each on 16 vCPUs (AMD EPYC)."]}